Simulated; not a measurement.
{"step": "Rh(acac)3* → Rh(CH3C(O)CHC(CH2)O)(acac)2* + H*", "covered_by": "acac*, 2 in the cell, or 1.3 a nm²", "abbreviations": {"acac": "acetylacetonate, C5H7O2"}, "face": "Rh(111)", "about": "Part of a network of reactions for the thermal atomic layer deposition of Rh on itself. The slab was cut from the crystal at rev-vdW-DF2's lattice (a = 3.811 Å), and is 6.6 Å thick, with its lowest 50% of atoms held. In rev-vdW-DF2's tests of this slab with Cl, CO and an adatom, a finer k-mesh than the energies' moved an energy of adsorption by up to 0.01 eV (0.6%), a wider cell (where the site was the same) by 0.04 eV (2.1%), and more held layers by 0.06 eV (3.0%), where the percentages are of those energies' mean size. The clean slab has no moment in rev-vdW-DF2, but r²SCAN+rVV10 has a magnetic state that is 3 meV an atom lower, which isn't used.", "method": "Plane-wave PAW DFT in our DFT code. rev-vdW-DF2 made the structures and vibrations, from starts that learned potentials proposed, and r²SCAN+rVV10, optB88-vdW and RPBE are single points on those structures. optB88-vdW is close kin to rev-vdW-DF2, so their agreement shows little. RPBE has no dispersion, so it binds large fragments too weakly, to the slab and to each other. A star marks what is adsorbed. Energies are electronic, with no zero-point energy unless they say so. PET-MAD ran with D3 dispersion. The slab is Rh100, with its lowest 50 atoms held, in a cell of 1.57 nm² by 27.5 Å, with a dipole correction. Its k-mesh is 2×2 shifted for structures and 3×3 for energies, which are extrapolated from a Gaussian smearing of 0.2 eV. Each energy had a search for lower electronic states. rev-vdW-DF2's also tested for a magnet, and the other methods have spin only where it found one. In a bond or a structure the slab's atoms are marked (s) and the layer's (l), and z is from the slab's highest atom under the layer alone. Atoms count as bonded within 1.22 times the sum of their covalent radii plus 0.1 Å, and hollows of different stacking aren't told apart. Wavenumbers are with the slab held still, so by the reduced mass the stretch of a bond to one of its atoms is too low, by up to about half where that atom is much the lighter. The layer is held still too, so the stretch of a heavy atom's bond to one of its light atoms can be several times too low. The layer's copies are spectators, and whatever the equation names is added to them. Every structure has that same count, which stay whole on the slab but are arranged anew, and its energy is taken against the layer alone, as its own search arranged it, which needn't be the lowest way. What is added can squeeze the spectators into the rest of a small cell, which can cost more than on a wide face at this coverage. Only a metal atom that is added, bare or in a complex, may bond to spectators, and not if one of its ligands is their like. Any other bond to one counts as another species, and so as another step. Whether such a layer would form, or last at a process's temperature, isn't tested here. Each reactant and product is at its lowest found, in a cell of its own with the whole layer. But Rh(acac)3* was sought by landing the free molecule, so a lower form may lie behind a barrier. A path may pass through such a form, and the values still count from the given one.", "the_layer_alone_in_rev-vdW-DF2": {"copies_by_their_bonds": {"C to 1 Rh (×3); O to 1 Rh; O to 2 Rh": 2}}, "search": "The learned potential PET-MAD began 18 scans and 40 guesses with the bonds half made, tried tops in 64 further arrangements of the spectators, and refined the lowest. DFT tried 3 of its lowest paths, and a lower one may exist. Moves between sites, of the spectators too, are taken to be faster than the step.", "known_errors": ["Against 15 barriers of small molecules on Ru, Rh, Ir and NiAl, derived from measurements (three are those of functionals that match molecular beams, one of them RPBE), the mean absolute error was 0.41 eV (46% of the mean size) in rev-vdW-DF2, 0.50 (55%) in r²SCAN+rVV10, 0.35 (39%) in optB88-vdW and 0.16 (18%) in RPBE. On average rev-vdW-DF2 put the 7 from the gas 0.56 eV (77%) too low, the 5 splittings on the surface 0.29 eV (31%) too low and the 3 recombinations 0.28 eV (22%) too high. In rev-vdW-DF2, 29 differences between them of over 0.2 eV (0.87 on average) were 58% off, and 86% had the right sign. So rev-vdW-DF2 missed our pass mark (0.2 eV and 25%, with differences under 50% off and 85% right in sign). RPBE met it. Trends between faces are barely tested. No measured case had a halogen, a precursor or a large ligand, or was on Mo or a silicide.", "In all 26 whole reactions that were checked against tabulated enthalpies (of metal halides, carbonyls and RuO₄), all four methods put the way from the gaseous precursor to the film too far uphill, by a mean 1.6 to 1.9 eV a molecule (47% to 57% of the mean size). Their spread doesn't show this error, and how it's shared among the steps is unknown.", "That check is of clean faces. Among spectators only two values were checked, water's binding among O on Ru and CO's barrier to burning among O on Rh (with 0.44 of a layer, against the measured 0.5), and the mean absolute error was 0.18 eV (20% of the mean size) in rev-vdW-DF2, 0.33 (37%) in r²SCAN+rVV10, 0.18 (21%) in optB88-vdW and 0.27 (30%) in RPBE. These are too few for a pass.", "A lower arrangement may exist. A fragment that is no step's reactant has seldom had such a start.", "Of 161 random states and tops on covered faces, a search twice as long from another seed found one lower by over 0.1 eV for 29 (18%), by 1.12 eV at most, and only a higher one for 25. It found one for 1 of the 2 that had none.", "In 14 random cases with no spin in the narrower cells, VASP's r²SCAN+rVV10 gave the saddles' heights over their two ends within 0.008 eV of this program's on average (1.0% of their mean size), and 0.04 eV at worst."], "outcome": "The top is a saddle that was converged on DFT's forces, with a negative curvature along its mode. DFT relaxations from its two sides gave the structures before and after it. Those could stop at 0.05 eV/Å, so either may be a shelf and no true minimum.", "top_above_the_reactants_eV": {"covered": {"rev-vdW-DF2": 0.39, "r²SCAN+rVV10": 0.32, "optB88-vdW": 0.51, "RPBE": 0.52, "range": "0.20 eV, 46% of their mean size (0.19 eV without RPBE)"}, "clean": {"rev-vdW-DF2": 0.39, "r²SCAN+rVV10": 0.33, "optB88-vdW": 0.5, "RPBE": 0.5}}, "top_above_the_free_molecule_eV": {"covered": {"rev-vdW-DF2": -1.43, "r²SCAN+rVV10": -2.26, "optB88-vdW": -1.55, "RPBE": 3.23, "range": "5.49 eV, 259% of their mean size (0.83 eV without RPBE)", "signs": "differ, but only by RPBE's"}, "clean": {"rev-vdW-DF2": -2.05, "r²SCAN+rVV10": -2.94, "optB88-vdW": -2.02, "RPBE": 2.06}}, "rise_of_the_top_from_the_clean_face_eV": {"rev-vdW-DF2": 0.61, "r²SCAN+rVV10": 0.68, "optB88-vdW": 0.47, "RPBE": 1.17, "range": "0.70 eV, 96% of their mean size (0.21 eV without RPBE)", "signs": "agree"}, "rates": {"about": "By transition-state theory, at kT/h over the highest in free energy of the top and the two sides, with no tunnelling, diffusion or count of equivalent paths. Where two fragments meet, a constant is per site, and is to be multiplied by both coverages. The adsorbate's atoms vibrate harmonically on a rigid slab, with imaginary modes and those under 50 cm⁻¹ raised to that, which understates the entropy of what is loosely bound. They leave out the layer's own vibrations and the entropy of its arrangements. The products apart have no energy here, so no rise to them is counted.", "°C": [200, 300, 400], "forward": {"rev-vdW-DF2_zero_point_change_to_the_top_eV": -0.14, "rev-vdW-DF2_prefactor_over_the_top_at_300_°C_per_s": "6.0e+12", "log10_rate_constant_per_s": {"rev-vdW-DF2": [10.0, 10.6, 10.9], "r²SCAN+rVV10": [10.8, 11.2, 11.5], "optB88-vdW": [8.8, 9.5, 10.0], "RPBE": [8.7, 9.4, 10.0], "range": [2.1, 1.8, 1.5], "range_without_RPBE": [2.0, 1.7, 1.5]}}, "from_the_gas": {"about": "Of an ideal gas that is trapped at every collision, and then either leaves or takes this step, on 15 sites a nm². It assumes a free way to where the path begins, which may be a ready hole in the layer, so the real chance may be orders of magnitude lower.", "collisions_per_site_and_s_at_10_Pa": [4000.0, 3700.0, 3400.0], "log10_chance_per_collision_if_the_way_in_is_free": {"rev-vdW-DF2": [0.0, 0.0, 0.0], "r²SCAN+rVV10": [0.0, 0.0, 0.0], "optB88-vdW": [0.0, 0.0, 0.0], "RPBE": [-43.2, -37.5, -33.5], "range": [43.2, 37.5, 33.5], "range_without_RPBE": [0.0, 0.0, 0.0]}}}, "in_rev-vdW-DF2": {"apart": {"Rh(acac)3*": "C to 1 Rh (×5); O to 1 Rh (×3)", "H*": "H to 3 Rh"}, "along_the_path": {"before": {"eV_against_the_top_on_the_structures_mesh": -0.39, "parting_C11–H12_Å": 1.1, "bonded": "C to 1 Rh (×5); O to 1 Rh (×3)"}, "top": {"eV_against_the_top_on_the_structures_mesh": 0.0, "parting_C11–H12_Å": 1.39, "bonded": "C to 1 Rh (×6); H to 1 Rh; O to 1 Rh (×3)"}, "after": {"eV_against_the_top_on_the_structures_mesh": -0.53, "parting_C11–H12_Å": 2.29, "bonded": "C to 1 Rh (×6); H to 3 Rh; O to 1 Rh (×3)"}}, "at_the_top": {"bonds_to_the_slab_Å": {"C8–Rh(s)": [2.2], "C10–Rh(s)": [2.24], "C11–Rh(s)": [2.25], "H12–Rh(s)": [1.73], "O15–Rh(s)": [2.1], "C34–Rh(s)": [2.15], "O35–Rh(s)": [2.09], "C36–Rh(s)": [2.15], "C38–Rh(s)": [2.17], "O43–Rh(s)": [2.17]}, "own_bonds_Å": {"C2–C6": 1.5, "Rh1–O7": 2.03, "C6–O7": 1.27, "C6–C8": 1.44, "C8–C10": 1.47, "C10–C11": 1.47, "C11–H12": 1.39, "Rh1–O15": 2.09, "C10–O15": 1.37, "C16–C20": 1.51, "Rh1–O21": 2.0, "C20–O21": 1.28, "C20–C22": 1.4, "C22–C24": 1.41, "C24–C25": 1.51, "Rh1–O29": 2.02, "C24–O29": 1.28, "C30–C34": 1.52, "Rh1–O35": 2.04, "C34–O35": 1.41, "C34–C36": 1.47, "C36–C38": 1.45, "C38–C39": 1.51, "Rh1–O43": 2.06, "C38–O43": 1.39}, "bader_charge_e": -0.7, "bader_charges_e": {"Rh1": 1.36, "C2": 0.0, "C6": 0.79, "O7": -1.05, "C8": -0.11, "C10": 0.51, "C11": -0.09, "O15": -0.99, "C16": 0.02, "C20": 0.73, "O21": -1.05, "C22": -0.06, "C24": 0.76, "C25": 0.02, "O29": -1.05, "C30": 0.02, "C34": 0.42, "O35": -0.96, "C36": -0.06, "C38": 0.47, "C39": 0.03, "O43": -0.97}, "work_function_eV": {"the_layer_alone": 4.63, "with_it": 3.56}, "wavenumbers_cm-1": "662i 44 56 60 72 82 93 106 107 125 126 133 150 170 183 184 192 198 218 220 228 237 241 242 245 257 264 267 296 314 319 323 339 354 386 391 413 431 435 439 450 469 484 504 540 549 557 586 593 626 634 650 662 678 701 762 765 795 814 843 863 878 923 928 931 938 982 987 998 1001 1001 1004 1011 1016 1017 1039 1049 1072 1133 1134 1183 1190 1207 1222 1225 1254 1332 1335 1341 1345 1346 1362 1373 1379 1393 1398 1403 1410 1415 1419 1420 1422 1427 1427 1456 1460 1507 1540 1561 2860 2863 2916 2919 2925 2951 2956 2984 2992 2993 3002 3005 3016 3018 3022 3027 3049 3051 3067 3109", "to_the_nearest_spectators_Å": ["H41–H(l) 2.02", "H37–H(l) 2.15"], "structure_Å": "Rh1 0.00 0.00 3.00; C2 2.89 2.92 3.45; H3 3.44 3.38 2.61; H4 3.56 2.86 4.32; H5 2.04 3.56 3.72; C6 2.37 1.55 3.10; O7 1.46 1.10 3.87; C8 2.98 0.80 2.03; H9 4.06 1.05 1.98; C10 2.72 -0.64 1.89; C11 3.75 -1.63 2.25; H12 4.45 -2.30 1.27; H13 4.60 -1.22 2.81; H14 3.34 -2.55 2.68; O15 1.42 -1.05 1.88; C16 -2.66 1.18 6.13; H17 -3.03 0.68 7.03; H18 -3.51 1.45 5.48; H19 -2.17 2.12 6.41; C20 -1.70 0.33 5.35; O21 -1.27 0.89 4.28; C22 -1.36 -0.95 5.82; H23 -1.82 -1.27 6.75; C24 -0.44 -1.84 5.23; C25 -0.14 -3.15 5.92; H26 0.92 -3.17 6.21; H27 -0.77 -3.30 6.81; H28 -0.30 -3.98 5.21; O29 0.21 -1.65 4.15; C30 -1.12 3.61 2.85; H31 -1.99 4.29 2.81; H32 -1.00 3.22 3.87; H33 -0.23 4.19 2.58; C34 -1.29 2.45 1.89; O35 -0.14 1.64 1.79; C36 -2.54 1.67 1.97; H37 -3.38 2.22 2.41; C38 -2.70 0.24 1.97; C39 -3.92 -0.35 2.63; H40 -4.78 0.34 2.60; H41 -4.22 -1.29 2.12; H42 -3.68 -0.61 3.68; O43 -1.66 -0.68 1.98; Rh(s) 2.53 1.14 -0.10; Rh(s) 3.79 -1.28 0.03; Rh(s) 1.11 -1.30 -0.19; Rh(s) -1.54 3.32 -0.07; Rh(s) -0.15 1.08 -0.22; Rh(s) -2.96 1.01 -0.03; Rh(s) -1.55 -1.26 -0.11; H(l) -5.10 -2.80 3.14; H(l) -4.74 3.77 1.81"}}, "notes": ["In RPBE the reactant lies above the free molecule at this structure, so barriers and rates from that state mean little there."], "doubts": ["The barrier to getting through the layer from the gas has no estimate here, and may be what limits this step."], "run_times": ["a search for a fragment's layers with the learned potential PET-MAD (226 atoms): 5,466 s on 16 vCPUs (AMD EPYC).", "anneals by molecular dynamics, and relaxations with a learned potential, and not DFT (128 atoms): 128 s on one shared H100.", "relaxations with a learned potential, and not DFT (128 atoms): 2 s on one shared H100.", "rev-vdW-DF2 relaxation of a slab in our DFT code, 4 runs (128 atoms): 183 to 239 s each on 16 vCPUs (AMD EPYC).", "rev-vdW-DF2 single point on a slab in our DFT code, with a search for lower electronic states, 2 runs (128 atoms): 67 to 999 s each on 16 vCPUs (AMD EPYC).", "a search for a fragment's poses with the learned potential PET-MAD (143 atoms): 920 s on 16 vCPUs (AMD EPYC).", "a search for a step's saddles with the learned potential PET-MAD, 2 runs (143 to 171 atoms): 905 to 1,927 s each on 16 vCPUs (AMD EPYC).", "a search for a fragment's poses among spectators with the learned potential PET-MAD (171 atoms): 849 s on 16 vCPUs (AMD EPYC).", "rev-vdW-DF2 search for a saddle and its ends in our DFT code, with the learned potential PET-MAD choosing the steps (171 atoms): 2,584 s on 16 vCPUs (AMD EPYC).", "r²SCAN+rVV10 single point on a slab in our DFT code, with a search for lower electronic states, 2 runs (128 to 171 atoms): 429 to 755 s each on 16 vCPUs (AMD EPYC, Intel Xeon).", "optB88-vdW single point on a slab in our DFT code, with a search for lower electronic states, 2 runs (128 to 171 atoms): 121 to 158 s each on 16 vCPUs (AMD EPYC).", "RPBE single point on a slab in our DFT code, with a search for lower electronic states, 2 runs (128 to 171 atoms): 111 to 371 s each on 16 vCPUs (AMD EPYC, Intel Xeon).", "a run of our DFT code that needed more memory (171 atoms): 739 s on 16 vCPUs (Intel Xeon).", "rev-vdW-DF2 single point on a slab in our DFT code, with a search for lower electronic states (171 atoms): 600 s on 32 vCPUs (AMD EPYC).", "rev-vdW-DF2 force constants of an adsorbate by finite differences in our DFT code, 8 runs (171 atoms): 1,250 to 6,420 s each on 16 vCPUs (AMD EPYC, Intel Xeon)."]}